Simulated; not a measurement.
{"formula": "C2H3N", "space_group": "P2_1/c", "property": "electric field gradients and quadrupole couplings", "method": {"name": "r²SCAN+rVV10", "program": "dft", "known_error": "In our tests on 74 crystals, 83 quadrupole couplings of various elements lay typically 10% from the measured ones, and within 25% four times in five, though small ones can be far off."}, "notes": ["The gradients are for atoms at rest. Vzz is the tensor's principal value of largest size. A coupling is the size of eQVzz/h, for the isotope's tabulated quadrupole moment Q (Stone, IAEA, INDC(NDS)-0833, 2021). A site's number counts its element's sites in the structure's order.", "Our tests had no ²H, and no ¹⁴N in a molecule. Where water or a CH₃, NH₃ or NH₄ group turns, a measured coupling is an average, and can be far smaller.", "The remaining notes are on the crystal's structure and ground state.", "In a crystal of molecules, the gap in r²SCAN+rVV10 was typically 35 to 45% narrower than by G₀W₀ in our tests."], "caution": "The crystal's structure or ground state is in some doubt; see the notes after the results.", "values": {"sites": {"C1": {"Vzz_1e21_V_per_m2": 2.18, "asymmetry": 0.13}, "C2": {"Vzz_1e21_V_per_m2": -4.15, "asymmetry": 0.02}, "H1": {"Vzz_1e21_V_per_m2": 2.76, "asymmetry": 0.05, "isotope": "2H", "quadrupole_coupling_size_MHz": 0.191, "highest_NQR_line_MHz": 0.145}, "H2": {"Vzz_1e21_V_per_m2": 2.63, "asymmetry": 0.04, "isotope": "2H", "quadrupole_coupling_size_MHz": 0.182, "highest_NQR_line_MHz": 0.138}, "H3": {"Vzz_1e21_V_per_m2": 2.69, "asymmetry": 0.05, "isotope": "2H", "quadrupole_coupling_size_MHz": 0.186, "highest_NQR_line_MHz": 0.142}, "N": {"Vzz_1e21_V_per_m2": -7.52, "asymmetry": 0.02, "Vzz_axis": "towards a neighbouring C", "isotope": "14N", "quadrupole_coupling_size_MHz": 3.71, "highest_NQR_line_MHz": 2.8}}}, "structure": {"cell": {"a": 3.84, "b": 7.934, "c": 7.625, "beta": 97.95}, "sites": [["C", "4e", 0.081, 0.0346, 0.2485], ["C", "4e", 0.29, 0.1464, 0.3695], ["H", "4e", 0.061, 0.053, 0.6768], ["H", "4e", 0.1067, 0.6074, 0.3421], ["H", "4e", 0.2511, 0.5375, 0.6727], ["N", "4e", 0.4571, 0.2354, 0.4675]], "relaxed_in": "r²SCAN+rVV10", "starting_structure": "a measured one from the Crystallography Open Database"}, "ground_state": {"method": "r²SCAN+rVV10", "program": "dft", "energy_above_hull_meV_per_atom": 232, "magnetic_order": "none"}, "notes_on_the_results": {"notes": ["Among the atoms of N, Vzz lies along 2 different directions.", "By Löwdin's projections, N's p orbital along the axis of Vzz holds 1.49 electrons, and the two across it 1.14 each on average. These counts move charge from anions to cations, so they compare only between sites with like neighbours, and to about 0.03 electron. In our tests such counts followed large changes of a gradient, but not always those of about 10%.", "The remaining notes are on the crystal's structure and ground state.", "Its volume ends 13% smaller and its cell's a ends 6% shorter than in the measured structure from which it began. The calculation leaves out thermal and zero-point expansion.", "Another structure of this formula, in space group P2_12_12_1, made of separate C₄H₆N₂ molecules, lies 90 meV per atom below the crystal."]}, "run_times": {"this_property": ["r²SCAN+rVV10 single point with electric field gradients (24 atoms, 180 k-points): 3 s on 16 vCPUs (AMD EPYC).", "r²SCAN+rVV10 single point (24 atoms, 180 k-points): 5 s on 16 vCPUs (AMD EPYC).", "Together these used 2.1 vCPU-minutes."]}}